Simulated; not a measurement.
{"formula": "CuHg2GaSe4", "space_group": "I-42m", "property": "phonon spectrum", "method": {"name": "harmonic phonons by finite displacements in r²SCAN+rVV10", "program": "The DFT code for the forces and phonopy 4.13 for the interpolation, with our own scripts for the force constants and sums", "known_error": "In our tests on crystals that r²SCAN makes metals without moments, the entropy at 298 K was typically 2% from the measured one and at worst 13% too low (13 crystals), the highest optical frequency at Γ, without any longitudinal shift, typically 4% and at worst 14% (14), and the zone's boundary wasn't tested."}, "notes": ["The force constants are from frozen waves at 4 distinct wavevectors, on a superlattice that is at least 11 Å across. The softest waves were calculated again with more k-points.", "The electrons are smeared by 0.15 eV, which weakens any anomaly that comes from the Fermi surface.", "The sums over the modes are given whether or not the crystal survives to each temperature, and leave out anharmonicity, thermal expansion and the electrons' part.", "The k-points can move a metal's low modes far: in our tests a denser mesh raised one by half in one metal, and made a large imaginary one real in another.", "An instability that the Fermi surface causes between the calculated wavevectors could be missed, as could a weak one to a uniform strain.", "The Debye temperature is that of a Debye spectrum with the same mean frequency, and can lie far from the usual one, which rests on the sound waves.", "The dispersion's lines are in the reciprocal axes of the conventional cell, and run from Γ up to the wave that doubles the primitive cell. A point with * is interpolated, which is least sure for the lowest branches, and can make a real mode imaginary.", "Wavevectors q are in the reciprocal axes of the conventional cell.", "The values leave out spin–orbit coupling.", "The remaining notes are on the crystal's structure and ground state.", "r²SCAN+rVV10 puts Cu's and Ag's filled d levels too high, so such a compound's gap is typically 0.6 to 1.1 eV too narrow, and can close."], "caution": "Some of these results are doubtful; see the notes after them.", "values": {"has_imaginary_modes": false, "highest_frequency_cm-1": 242, "optical_frequencies_at_gamma_cm-1": [29, 29, 34, 45, 45, 78, 127, 127, 129, 155, 155, 164, 176, 176, 185, 185, 190, 201, 223, 230, 230], "frequencies_at_zone_boundary_cm-1": {"q = (1/2, 1/2, 0)": [18, 22, 28, 35, 44, 50, 50, 50, 106, 118, 123, 131, 146, 154, 173, 174, 176, 179, 189, 195, 198, 224, 233, 238], "q = (0, 0, 1)": [20, 20, 20, 32, 32, 52, 52, 71, 77, 106, 133, 133, 154, 154, 179, 182, 182, 183, 183, 184, 194, 233, 233, 237], "q = (1/2, 0, 1/2)": [28, 29, 32, 35, 42, 43, 71, 74, 100, 102, 122, 122, 161, 162, 172, 172, 179, 184, 188, 190, 191, 216, 240, 241]}, "dispersion_cm-1": {"(ζ, 0, 0)": {"ζ = 0": [0, 0, 0, 29, 29, 34, 45, 45, 78, 127, 127, 129, 155, 155, 164, 176, 176, 185, 185, 190, 201, 223, 230, 230], "ζ = 1/4*": [22, 25, 28, 32, 39, 43, 53, 55, 77, 123, 123, 129, 158, 158, 163, 172, 178, 186, 188, 190, 197, 218, 235, 236], "ζ = 1/2*": [28, 32, 33, 34, 39, 43, 70, 75, 95, 107, 119, 125, 158, 166, 169, 175, 177, 182, 189, 190, 192, 216, 240, 240], "ζ = 3/4*": [24, 28, 29, 33, 36, 50, 61, 73, 85, 108, 124, 131, 155, 162, 174, 175, 180, 183, 188, 189, 193, 225, 238, 240], "ζ = 1": [20, 20, 20, 32, 32, 52, 52, 71, 77, 106, 133, 133, 154, 154, 179, 182, 182, 183, 183, 184, 194, 233, 233, 237]}, "(ζ, ζ, 0)": {"ζ = 0": [0, 0, 0, 29, 29, 34, 45, 45, 78, 127, 127, 129, 155, 155, 164, 176, 176, 185, 185, 190, 201, 223, 230, 230], "ζ = 1/8*": [17, 19, 26, 31, 34, 42, 44, 50, 77, 123, 128, 129, 155, 158, 163, 173, 179, 184, 186, 191, 199, 220, 232, 234], "ζ = 1/4*": [23, 29, 35, 35, 36, 42, 46, 74, 80, 116, 126, 130, 153, 160, 165, 173, 180, 181, 189, 193, 195, 219, 235, 238], "ζ = 3/8*": [23, 24, 30, 36, 44, 47, 49, 59, 101, 113, 125, 131, 149, 155, 169, 176, 177, 178, 190, 194, 196, 221, 236, 237], "ζ = 1/2": [18, 22, 28, 35, 44, 50, 50, 50, 106, 118, 123, 131, 146, 154, 173, 174, 176, 179, 189, 195, 198, 224, 233, 238]}, "(0, 0, ζ)": {"ζ = 0": [0, 0, 0, 29, 29, 34, 45, 45, 78, 127, 127, 129, 155, 155, 164, 176, 176, 185, 185, 190, 201, 223, 230, 230], "ζ = 1/4*": [10, 10, 25, 32, 32, 32, 44, 44, 77, 127, 128, 128, 155, 155, 166, 176, 178, 185, 185, 191, 199, 225, 231, 231], "ζ = 1/2*": [16, 16, 28, 36, 36, 44, 44, 48, 75, 121, 130, 130, 155, 155, 169, 177, 181, 184, 184, 192, 195, 230, 232, 232], "ζ = 3/4*": [19, 19, 23, 34, 34, 50, 50, 67, 73, 112, 132, 132, 155, 155, 175, 178, 183, 183, 184, 189, 193, 233, 233, 235], "ζ = 1": [20, 20, 20, 32, 32, 52, 52, 71, 77, 106, 133, 133, 154, 154, 179, 182, 182, 183, 183, 184, 194, 233, 233, 237]}}, "density_of_states": {"bin_width_cm-1": 20, "percent_of_modes": [1, 18, 10, 6, 2, 6, 8, 6, 15, 16, 2, 9, 2]}, "mean_frequency_cm-1": 128, "mean_frequency_by_element_cm-1": {"Cu": 117, "Hg": 60, "Ga": 168, "Se": 154}, "debye_temperature_of_the_mean_frequency_K": 245, "widest_gap_cm-1": 14, "branch_groups": [{"branches": 12, "range_cm-1": [0, 133], "kinetic_energy_percent": {"Hg": 45, "Se": 28, "Cu": 17, "Ga": 11}}, {"branches": 9, "range_cm-1": [146, 201], "kinetic_energy_percent": {"Se": 81, "Cu": 11}}, {"branches": 3, "range_cm-1": [215, 242], "kinetic_energy_percent": {"Ga": 54, "Se": 45}}], "zero_point_energy_meV_per_atom": 23.8, "vibrational_free_energy_meV_per_atom": {"50 K": 22, "100 K": 14, "200 K": -14, "298 K": -54, "600 K": -219, "1000 K": -497}, "vibrational_entropy_J_per_K_mol_atoms": {"50 K": 9.3, "100 K": 19.4, "200 K": 33.9, "298 K": 43.3, "600 K": 60.3, "1000 K": 73.0}, "isochoric_heat_capacity_J_per_K_mol_atoms": {"50 K": 10.9, "100 K": 18.3, "200 K": 22.8, "298 K": 24.0, "600 K": 24.7, "1000 K": 24.9}, "isochoric_specific_heat_at_298_K_J_per_g_K": 0.225, "mean_on_site_force_constant_N_per_m": {"Cu": 61, "Hg": 71, "Ga": 139, "Se": 126}, "rms_displacement_along_one_axis_at_298_K_Å": {"Cu": 0.146, "Hg": 0.174, "Ga": 0.114, "Se": 0.12}, "rms_displacement_along_one_axis_at_0_K_Å": {"Cu": 0.055, "Hg": 0.047, "Ga": 0.046, "Se": 0.044}, "rms_displacement_by_axis_at_298_K_Å": {"Cu": {"c": 0.145, "perpendicular to c": 0.147}, "Hg": {"c": 0.154, "perpendicular to c": 0.183}, "Ga": {"c": 0.112, "perpendicular to c": 0.115}, "Se": {"c": 0.117, "perpendicular to c": 0.122}}}, "structure": {"cell": {"a": 5.789, "c": 11.952}, "sites": [["Cu", "2a", 0, 0, 0], ["Hg", "4d", 0, 0.5, 0.25], ["Ga", "2b", 0, 0, 0.5], ["Se", "8i", 0.2486, 0.2486, 0.1085]], "relaxed_in": "r²SCAN+rVV10", "starting_structure": "a calculated one, made by putting other elements into a structure from the Materials Project or the Crystallography Open Database and relaxing it with the learned potential PET-OMat"}, "ground_state": {"method": "r²SCAN+rVV10", "program": "dft", "energy_above_hull_meV_per_atom": 24, "magnetic_order": "none"}, "notes_on_the_results": {"notes": ["The zone's boundary is listed only where a wave doubles the cell. The softest mode there has 85% of its kinetic energy on Hg and 15% on Se, and moves the atoms mostly perpendicular to c. Hg moves furthest.", "It's calculated as a metal, without LO–TO splitting, so if the real crystal has a gap, the top of each band of modes may be too low."]}, "run_times": {"this_property": ["r²SCAN+rVV10 single point (8 atoms, 576 k-points): 58 s on 4 vCPUs (AMD EPYC).", "r²SCAN+rVV10 single point, 47 runs: from 32 s (8 atoms, 576 k-points) to 2.7 min (16 atoms, 512 k-points) on 16 vCPUs (AMD EPYC), summing to 71 min.", "phonopy, phonon spectrum and thermal properties from given force constants (8 atoms): 2 s on 4 vCPUs (AMD EPYC).", "phonopy, phonon density of states from given force constants (8 atoms): 2 s on 4 vCPUs (AMD EPYC).", "phonopy, phonon dispersion from given force constants (8 atoms): 2 s on 4 vCPUs (AMD EPYC).", "Together these used 19 vCPU-hours."]}}